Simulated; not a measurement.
{"formula": "C8H6Br2O4", "space_group": "P2_1/c", "property": "orbital make-up of the electronic states", "method": {"name": "r²SCAN+rVV10, with Löwdin's projections of the states", "program": "our DFT code", "known_error": "In our tests on 61 crystals, our DFT code and VASP agreed within 0.05 eV on a centre and 1 point on a share nine times in ten, but another choice of orbitals often changes a share by 10 to 60% of itself, and typically moves a centre by 0.1 eV, or by 0.3 for an early metal's d and 0.7 for a metal's p."}, "notes": ["Our DFT code projects the states on free atoms' orbitals, made orthogonal by Löwdin's method, and our own script averages over energy, so counts and shares are approximate.", "A shell's centre is the mean energy of the middle 80% of its filled states, over all its element's atoms, and its marks are the means around their 10% and 90% points. Its count includes its share of the bonds, so a formally empty shell has one too.", "What a shell has below the lowest energy that is counted, as in the 2s bands of N, O and F, is left out, so its count can be short.", "Energies are from the valence-band top, and states are counted down to −12 eV. A shell may have gaps between its marks, so its centre is a mean and needn't be a level. Weight in a distant band can pull a mark far out, and the centre too.", "The shares of the highest filled and the lowest empty state are means over any states that are degenerate with them. Those within 0.3 eV can differ, since a flatter band nearby can outweigh that state.", "The rest of the states lies in shells that aren't named, such as most elements' outer s, or in no orbital, as between the atoms.", "These states are calculated without spin–orbit coupling, which would split Br 4p."], "caution": "The crystal's structure or ground state is in some doubt; see the notes after the results.", "values": {"filled_shells": {"C 2p": {"electrons_per_atom": 2.4, "centre_eV": -5.79, "lower_mark_eV": -9.6, "upper_mark_eV": -1.6}, "H 1s": {"electrons_per_atom": 0.7, "centre_eV": -5.45, "lower_mark_eV": -9.6, "upper_mark_eV": -2.7}, "O 2p": {"electrons_per_atom": 4.3, "centre_eV": -4.38, "lower_mark_eV": -8.0, "upper_mark_eV": -1.1}, "Br 4p": {"electrons_per_atom": 5.0, "centre_eV": -2.64, "lower_mark_eV": -5.7, "upper_mark_eV": -1.0}}, "shares_within_0.3_eV_of_the_valence_band_top_percent": {"C 2p": 48, "Br 4p": 28, "O 2p": 20, "H 1s": 2, "the rest": 1}, "shares_within_0.3_eV_of_the_conduction_band_bottom_percent": {"C 2p": 52, "O 2p": 44, "Br 4p": 1, "H 1s": 1, "the rest": 2}, "shares_of_the_highest_filled_state_percent": {"C 2p": 47, "Br 4p": 27, "O 2p": 22, "H 1s": 2, "the rest": 1}, "shares_of_the_lowest_empty_state_percent": {"C 2p": 52, "O 2p": 44, "Br 4p": 1, "H 1s": 1, "the rest": 2}}, "structure": {"cell": {"a": 9.421, "b": 5.263, "c": 10.56, "beta": 120.85}, "sites": [["C", "4e", 0.0088, 0.2121, 0.0921], ["C", "4e", 0.1492, 0.5649, 0.4998], ["C", "4e", 0.1524, 0.1268, 0.0879], ["C", "4e", 0.2995, 0.6985, 0.9055], ["H", "4e", 0.2111, 0.7466, 0.7915], ["H", "4e", 0.2795, 0.5064, 0.9308], ["H", "4e", 0.4257, 0.7226, 0.9295], ["O", "4e", 0.0112, 0.1022, 0.6629], ["O", "4e", 0.2869, 0.6207, 0.5024], ["Br", "4e", 0.3507, 0.1969, 0.7097]], "relaxed_in": "r²SCAN+rVV10", "starting_structure": "a measured one from the Crystallography Open Database"}, "ground_state": {"method": "r²SCAN+rVV10", "program": "our DFT code", "energy_above_hull_meV_per_atom": 362, "magnetic_order": "none"}, "notes_on_the_results": {"notes": ["The remaining notes are on the crystal's structure and ground state.", "Its volume ends 6% smaller than in the measured structure from which it began. The calculation leaves out thermal and zero-point expansion.", "In our tests on crystals of molecules, so narrow a gap in r²SCAN+rVV10 was typically 25 to 40% narrower than HSE06's, which may itself be too narrow."]}, "run_times": {"this_property": ["Our DFT code, r²SCAN+rVV10 single point with density of states (40 atoms, 45 k-points, 462-point k-mesh for the density of states): 65 s on 16 vCPUs (AMD EPYC)."]}}